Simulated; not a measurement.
{"formula": "Hg2Mo5O16", "space_group": "P2/c", "property": "Bader charges", "method": {"name": "r²SCAN, with Bader's analysis of the density", "program": "our DFT code", "known_error": "In our tests on over 100 crystals, our DFT code's and VASP's mean charges of an element differed by 0.01 e in the median, and by about 0.3 e at most, in perchlorates, where our DFT code's match a calculation with all the electrons."}, "notes": ["Sites are numbered by element in the order of the structure's list, and are given only where an element's atoms differ by 0.05 e or more.", "A Bader charge is not an oxidation state: in a salt it's usually smaller, and in an alloy it also counts how the atoms share the space.", "Our own script averages the atoms' charges, and gives any maximum of the density on a bond between two like atoms of a non-metal or metalloid to those atoms.", "The values leave out spin–orbit coupling.", "The remaining notes are on the crystal's structure and ground state.", "The gap in r²SCAN is typically 20 to 30% too narrow, by our tests."], "structure": {"cell": {"a": 9.245, "b": 5.502, "c": 14.266, "beta": 109.88}, "sites": [["Hg", "4g", 0.4089, 0.2246, 0.2998], ["Mo", "2e", 0, 0.1325, 0.25], ["Mo", "4g", 0.1325, 0.3228, 0.5888], ["Mo", "4g", 0.2329, 0.2239, 0.9298], ["O", "4g", 0.0139, 0.176, 0.6557], ["O", "4g", 0.062, 0.3252, 0.1767], ["O", "4g", 0.1217, 0.3992, 1.0017], ["O", "4g", 0.1557, 0.0945, 0.513], ["O", "4g", 0.2105, 0.0403, 0.3344], ["O", "4g", 0.2756, 0.4588, 0.8655], ["O", "4g", 0.3096, 0.3516, 0.6762], ["O", "4g", 0.4052, 0.1698, 0.0209]], "relaxed_in": "r²SCAN", "starting_structure": "a calculated one from the Materials Project"}, "values": {"mean_charges_e": {"Hg": 0.75, "Mo": 2.79, "O": -0.97}, "charges_of_unlike_sites_e": {"O1": -1.14, "O2": -0.9, "O3": -1.15, "O4": -0.93, "O5": -1.07, "O6": -0.86, "O7": -0.84, "O8": -0.85}, "mean_basin_volumes_Å3": {"Hg": 25.8, "Mo": 9.4, "O": 14.7}}, "ground_state": {"method": "r²SCAN", "program": "our DFT code", "energy_above_hull_meV_per_atom": 19, "magnetic_order": "none"}, "notes_on_the_results": {"notes": ["The basins leave out 2% of the cell, where the density is under 0.001 electrons per bohr³."]}, "run_times": {"this_property": ["Our DFT code, r²SCAN single point with Bader charges (46 atoms, 60 k-points): 46 s on 16 vCPUs (AMD EPYC)."]}}